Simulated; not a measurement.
{"formula": "NiMn2Te4", "space_group": "Fd-3m", "property": "electric field gradients and quadrupole couplings", "method": {"name": "r²SCAN", "program": "dft", "known_error": "In our tests on 74 crystals, none a known magnet or with a U, 83 quadrupole couplings lay typically 10% from the measured ones, but small ones can be far off, and in four salts with nearly degenerate d orbitals Fe's Mössbauer splittings were mostly 1.6 to 3 times too large."}, "notes": ["The gradients are for atoms at rest. Vzz is the tensor's principal value of largest size. A coupling is the size of eQVzz/h, for the isotope's tabulated quadrupole moment Q (Stone, IAEA, INDC(NDS)-0833, 2021).", "Spin–orbit coupling is left out, which can move the gradients at and beside Te. In our tests it moved some heavy elements' by next to nothing, and Bi's in Bi₂Se₃ by over half.", "The gradients are those of the magnetic state, whose order, uneven filling of the orbitals or slight distortion can give a site a gradient or an asymmetry that the structure's symmetry forbids. Where it makes a site's atoms differ, the largest is given. An NQR line leaves out the hyperfine field of that order, which would split it.", "The remaining notes are on the crystal's structure and ground state.", "r²SCAN can give a metal moments that are too large, or that the real one lacks, and can choose the wrong order."], "caution": "Some of these results are doubtful; see the notes after them.", "values": {"sites": {"Ni": {"Vzz_1e21_V_per_m2": 0.0}, "Mn": {"Vzz_1e21_V_per_m2": 0.47, "asymmetry": 0.0, "Vzz_axis": "along ⟨111⟩", "isotope": "55Mn", "quadrupole_coupling_size_MHz": 3.72, "highest_NQR_line_MHz": 1.11}, "Te": {"Vzz_1e21_V_per_m2": -0.72, "asymmetry": 0.0}}}, "structure": {"origin_choice": 2, "cell": {"a": 11.194}, "sites": [["Ni", "8a", 0.125, 0.125, 0.125], ["Mn", "16d", 0.5, 0.5, 0.5], ["Te", "32e", 0.253, 0.253, 0.253]], "relaxed_in": "r²SCAN", "starting_structure": "a calculated one from the Alexandria database"}, "ground_state": {"method": "r²SCAN", "program": "dft", "energy_above_hull_meV_per_atom": 68, "magnetic_order": "ferrimagnetic"}, "notes_on_the_results": {"notes": ["Among the atoms of Mn, Vzz lies along 4 different directions.", "By Löwdin's projections, Mn's d orbitals hold 5.48 electrons, and dxy + dx²−y² − (dxz + dyz)/2 − dz² is +0.01, with z along the axis of Vzz. These counts move charge from anions to cations, so they compare only between sites with like neighbours, and to about 0.03 electron. A positive imbalance makes Vzz more positive, but uneven p orbitals, which aren't counted, often outweigh it.", "At Te, a coarser mesh of k-points may change the gradient by up to a quarter, or by 0.04 × 10²¹ V/m² where it is small."]}, "run_times": {"this_property": ["r²SCAN single point with electric field gradients, 2 runs (14 atoms, spin-polarised): 30 s (8×8×8 k-mesh) and 35 s (7×7×7 k-mesh) on 16 vCPUs (AMD EPYC).", "r²SCAN single point (14 atoms, 7×7×7 k-mesh, spin-polarised): 32 s on 16 vCPUs (AMD EPYC).", "Together these used 26 vCPU-minutes."]}}